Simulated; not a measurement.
{"formula": "Na2CdSnBr6", "space_group": "R3", "property": "spin–orbit splittings at the band edges", "method": {"name": "r²SCAN with spin–orbit coupling", "program": "dft", "known_error": "In our tests on 11 semiconductors with no atom heavier than tellurium, r²SCAN's split-off energies were typically 5% under the measured ones (in Carrier and Wei, arXiv:cond-mat/0403409), while its gaps are usually too narrow, and its spin splittings have had only one test against measurement (Sakano et al., arXiv:1205.3005)."}, "notes": ["The bands, and so the gap, were made self-consistent with spin–orbit coupling, with no atom moved.", "Coordinates of k are in the reciprocal axes of the conventional cell.", "The remaining notes are on the crystal's structure and ground state.", "The gap of a halide in r²SCAN+rVV10 is typically 25 to 35% too narrow, by our tests."], "structure": {"cell": {"a": 7.255, "c": 19.73}, "sites": [["Na", "3a", 0, 0, 0], ["Na", "3a", 0, 0, 0.4954], ["Cd", "3a", 0, 0, 0.6904], ["Sn", "3a", 0, 0, 0.1927], ["Br", "9b", 0.021, 0.3356, 0.7607], ["Br", "9b", 0.0325, 0.669, 0.2655]], "relaxed_in": "r²SCAN+rVV10", "starting_structure": "a calculated one from the Alexandria database"}, "values": {"r²SCAN_gap_without_the_coupling_eV": 2.6, "r²SCAN_gap_with_the_coupling_eV": 2.56, "valence_top_at": "near k = (0.47, −0.46, 1.04)", "conduction_bottom_at": "zone-boundary point k = (0.5, 0, 0.5)", "valence_spin_splitting_meV": 6, "valence_spin_splitting_coefficient_α_eV_Å": 0.12, "conduction_spin_splitting_meV": 0, "conduction_spin_splitting_coefficient_α_eV_Å": 0.08}, "ground_state": {"method": "r²SCAN+rVV10", "program": "dft", "energy_above_hull_meV_per_atom": 39, "magnetic_order": "none"}, "notes_on_the_results": {"notes": ["Without the coupling, neither edge is a threefold level that lies clear of the other bands, so no split-off energy is given.", "Spins at the valence edge: the band's two branches lie 5.9 meV apart. The edge lies 0.041 Å⁻¹ from the zone-boundary point k = (0, 0.5, 1), where time reversal makes them meet, and 1.7 meV higher than the band there. Near that point they part by 2αk, with a linear coefficient α of 0.12 eV Å roughly along [3 3 1], 0.06 roughly along [3 3 −1], and next to nothing at right angles to both. The spins mix Rashba's pattern with a radial one. Their component along any one axis makes up at most 77% of their squared length, with each direction of k weighted by its splitting squared. The points that are equivalent to it, or nearly, have other axes, and over them all the share is 44%. Rashba's pattern makes up 71% of the spins' squared length, with the same weights.", "Spins at the conduction edge: the band's two branches lie within 1 meV of each other. Near the zone-boundary point k = (0.5, 0, 0.5) they part by 2αk, with a linear coefficient α of 0.08 eV Å roughly along [3 −1 1], 0.05 roughly along [2 3 0], and next to nothing at right angles to both. The spins mix Rashba's pattern with a radial one. Their component along any one axis makes up at most 67% of their squared length, with each direction of k weighted by its splitting squared. The points that are equivalent to it, or nearly, have other axes, and over them all the share is 39%. Rashba's pattern makes up 35% of the spins' squared length, with the same weights."]}, "run_times": {"this_property": ["r²SCAN single point, 2 runs (10 atoms): 11 s (50 k-points) and 19 s (5×5×5 k-mesh) on 4 vCPUs (Intel Xeon).", "r²SCAN single point with band energies, 2 runs (10 atoms, 50 k-points): 20 s (bands at 14 k-points) and 23 s (bands at 42 k-points) on 4 vCPUs (Intel Xeon).", "r²SCAN+SOC single point with band energies (10 atoms, 50 k-points, with a search for the band edges over many further k-points): 34 s on 16 vCPUs (Intel Xeon).", "Together these used 14 vCPU-minutes."]}}